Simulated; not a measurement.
{"material": "amorphous SiO₂/largely crystalline HfO₂ with an oxide layer of 50% Ga and 50% Sc, at 3.6×10¹⁴ cations/cm²", "family": "thinner and thicker dipole layers between amorphous silica and largely crystalline hafnia", "design": {"dopant": "Sc", "codopant": "Ga", "share": 50, "cations": 4}, "added_cations_1e14_per_cm2": {"Ga": 1.81, "Sc": 1.81}, "method": "Learned potentials made this structure. NEP89 quenched the two films, and PET-MAD relaxed them, and then, with every mass set to 25 u, melted the middle of the stack at 5000 K, held it at 3200 K for 4.5 ps, cooled it to 1400 K in 9 ps and then to 100 K, and relaxed it. r²SCAN at 500 eV (PAW, Γ point, dipole correction) then relaxed it for up to 12 steps, towards 0.12 eV/Å. Atoms tagged 0 stayed where the potentials put them, and those tagged 2 moved as one body. The undoped stacks' and crystalline oxides' values were calculated beforehand in the DFT code, with the same PAW files. A threshold shift is the vacuum step of a blank, which is the same stack with a layer of HfO₂, less this stack's. The blank's layer has as many cations as this one. What HSE06 adds to the blank is taken from a blank with eight. No cell was tested for whether bonds still join the silica to the hafnia.", "check_against_measurements": "At this dose the method failed its check. With La, Al and Y, mean shifts from the blank were 0.165 V off, where predicting no shift gives 0.166, though the three came out in the measured order. From the stack with no layer, which wasn't the check's zero, they were 0.05 V off. The measured values were interpolated or scaled from other doses, and the other elements and quantities are unchecked at this one. No measured shift was compared for Ga. Measured with Sc alone, in other stacks: −0.05 V for a whole film of its oxide, with fixed charge taken out (Adachi et al., ECS Transactions 11(4), 157, 2007).", "limits": "There is no silicon channel, gate metal or fixed charge, and the layer was put at the interface by hand. The potentials have no explicit long-range electrostatics. PET-MAD's energies favour large dipoles more than r²SCAN's do, so it probably exaggerates differences between layers. The slab's free faces can set its gap. The melt's height is fixed by an assumed volume for each oxide, which the added thickness mostly repeats.", "note": "This is one small glass. Its step scatters from glass to glass by 0.6 to 1.2 V, depending on the layer, so only the mean of many is a prediction. A state's shares are as the DFT code divides it among the atoms, and another division would give other shares.", "zero_of_the_shifts": "The blank only adds HfO₂ to HfO₂, which should shift nothing, yet its vacuum step lies 0.21 ± 0.05 V from that of the stack with no layer, for an unknown cause. So the zero of these shifts is unsure by about that much, and those from the blank were mostly more negative than the measured ones. This layer's mean shift is negative from the blank and positive from the stack with no layer, so the calculation doesn't show which way it moves a threshold.", "threshold_shift_of_all_cells_V": {"mean": -0.055, "standard_error": 0.077, "cells": 127, "mean_from_the_stack_with_no_layer": 0.153}, "left_out_of_the_mean_because": "the gap was under 0.2 eV", "r2SCAN": {"vacuum_step_hafnia_less_silica_eV": 0.69, "slab_gap_eV": 0.027, "highest_filled_state_shares": {"Si": 0.0, "O": 0.96, "Hf": 0.04, "Sc": 0.0, "Ga": 0.0}, "lowest_empty_state_shares": {"Si": 0.63, "O": 0.37, "Hf": 0.0, "Sc": 0.0, "Ga": 0.0}, "threshold_shift_V": -1.95, "largest_force_left_eV_per_angstrom": 0.075, "dopants": {"Ga": {"effective_coordination_number": 4.36, "oxygen_bond_angstrom": 1.889, "share_of_its_oxygens_on_Si": 0.33, "share_of_its_oxygens_on_Hf": 0.67}, "Sc": {"effective_coordination_number": 4.71, "oxygen_bond_angstrom": 2.046, "share_of_its_oxygens_on_Si": 0.5, "share_of_its_oxygens_on_Hf": 0.7}}, "Si_O_Si_bridges": 43, "oxygens_on_one_Si": 9, "O_O_bonds": 0}, "structure_from_the_learned_potentials": {"cell_angstrom": [10.5, 10.5, 27.0], "elements": "Si O Si O O O O O O Si O O O O Si Si O Si O Si O O O O Si O Si Si O O Si O O Si Si Si O O O Si O Si O O O Si Si Si Si O O O O O O O O O O O Si Si O O Si O O Si O O O O O O O Hf Hf O O Hf O O O Hf O O Hf O Hf O O Hf O Hf O O Hf Hf O O Hf O O Hf O O O O Hf Hf Hf O O O O O Hf O Hf O O O O O O O O Hf Hf O O O Hf Hf Hf O O O O O O Hf Hf O Sc Ga O O O O Sc Ga O O", "tags": "0001010000110101000111100111100111110110010100100001100100011101111000111121211111212121212121111122121121212222111221222221121112212212122212221111111111", "positions_angstrom": [[9.522, 5.212, 6.262], [1.116, 10.161, 7.472], [8.882, 2.516, 6.255], [0.395, 0.29, 11.871], [2.77, 6.05, 5.43], [9.241, 2.341, 11.658], [8.828, 3.955, 5.478], [6.67, 3.954, 8.828], [2.35, 8.626, 5.547], [1.227, 9.735, 5.883], [7.38, 8.522, 12.742], [0.266, 7.138, 13.148], [7.623, 1.512, 5.988], [4.188, 8.224, 9.978], [9.323, 7.994, 6.202], [3.276, 4.375, 9.032], [2.025, 3.406, 5.167], [4.542, 7.228, 8.713], [2.175, 1.933, 7.218], [1.766, 0.157, 12.75], [7.293, 8.695, 10.1], [1.801, 4.265, 9.753], [0.226, 4.99, 11.808], [5.944, 7.46, 7.894], [6.15, 8.318, 6.514], [2.658, 9.557, 11.864], [7.384, 7.635, 11.4], [0.228, 7.909, 9.127], [0.609, 1.401, 9.514], [8.635, 5.38, 7.63], [1.447, 2.0, 5.76], [8.765, 6.759, 11.471], [6.529, 2.114, 10.702], [7.242, 9.771, 13.762], [9.696, 6.019, 12.591], [0.332, 4.922, 10.198], [1.71, 0.561, 5.04], [4.262, 3.113, 9.401], [2.557, 6.889, 11.555], [3.375, 7.465, 5.998], [9.518, 6.581, 5.419], [7.62, 2.014, 11.973], [7.717, 8.217, 6.094], [3.961, 4.135, 12.336], [3.365, 7.484, 7.623], [2.111, 4.739, 6.143], [10.05, 1.173, 10.852], [8.258, 4.146, 8.605], [6.875, 0.624, 7.154], [3.033, 4.495, 7.439], [9.944, 7.774, 7.708], [1.918, 7.406, 15.068], [8.9, 5.359, 13.798], [5.924, 9.937, 6.606], [8.842, 2.826, 7.853], [8.644, 0.532, 10.352], [4.935, 7.755, 5.543], [0.576, 4.932, 6.642], [10.242, 9.147, 5.513], [0.357, 6.392, 9.569], [8.363, 9.726, 9.471], [5.838, 2.635, 9.339], [5.98, 1.523, 8.146], [9.762, 8.994, 9.781], [2.734, 8.329, 10.795], [9.393, 4.262, 9.775], [6.192, 6.598, 11.271], [1.67, 0.915, 8.37], [10.326, 1.927, 5.883], [8.086, 10.448, 7.999], [4.187, 5.729, 9.403], [1.67, 8.54, 9.571], [6.429, 9.79, 17.08], [5.929, 7.261, 16.066], [1.508, 4.853, 21.956], [1.639, 0.246, 16.238], [8.514, 6.298, 20.426], [8.742, 1.455, 18.233], [8.391, 6.588, 18.201], [10.097, 7.693, 17.87], [1.778, 3.802, 17.537], [1.519, 1.204, 18.177], [6.757, 2.462, 19.95], [10.413, 2.556, 17.722], [1.502, 2.409, 21.893], [4.835, 4.235, 15.032], [3.257, 3.705, 21.532], [3.507, 6.107, 16.437], [6.758, 3.712, 21.536], [4.843, 3.817, 17.898], [5.012, 10.103, 21.952], [3.388, 2.568, 17.895], [10.255, 7.705, 19.935], [4.061, 7.752, 15.355], [8.624, 9.106, 17.911], [1.216, 6.478, 18.17], [8.323, 0.209, 16.709], [3.374, 3.158, 13.907], [6.762, 10.432, 20.139], [8.514, 10.11, 21.95], [5.052, 0.478, 16.029], [3.262, 5.176, 20.14], [4.948, 1.826, 14.362], [6.803, 7.945, 17.862], [10.258, 10.431, 20.129], [7.208, 3.229, 12.939], [3.256, 2.455, 19.944], [1.297, 10.049, 14.212], [5.012, 1.046, 20.43], [10.261, 8.959, 21.518], [1.509, 1.043, 20.418], [10.25, 2.459, 19.938], [2.434, 1.583, 12.995], [3.016, 1.77, 15.973], [10.019, 6.732, 15.994], [8.51, 2.417, 21.902], [5.012, 6.294, 20.429], [4.681, 1.037, 18.007], [3.263, 8.957, 21.522], [6.772, 7.71, 19.944], [3.265, 7.703, 19.94], [3.263, 10.428, 20.132], [5.006, 4.855, 21.96], [0.511, 9.113, 16.678], [4.033, 6.875, 13.583], [1.511, 7.662, 21.888], [3.478, 9.595, 16.05], [1.493, 5.48, 16.432], [6.481, 3.09, 14.733], [8.521, 7.666, 21.901], [6.76, 5.182, 20.147], [8.532, 9.634, 14.825], [8.509, 1.05, 20.424], [1.51, 6.289, 20.422], [5.369, 5.293, 16.778], [5.004, 2.412, 21.906], [6.989, 1.534, 15.905], [5.016, 7.663, 21.899], [8.511, 4.86, 21.957], [10.26, 5.176, 20.136], [5.374, 6.548, 18.378], [6.766, 8.96, 21.528], [10.257, 3.706, 21.528], [1.512, 10.103, 21.943], [0.091, 8.391, 14.776], [8.899, 5.242, 15.625], [7.228, 4.604, 16.0], [10.088, 4.178, 16.52], [5.795, 9.686, 14.498], [1.983, 4.735, 14.407], [4.467, 5.935, 11.837], [2.083, 6.407, 13.455], [10.305, 1.235, 16.177], [7.432, 0.641, 12.848]]}, "structure_after_r2SCAN": {"cell_angstrom": [10.5, 10.5, 27.0], "elements": "Si O Si O O O O O O Si O O O O Si Si O Si O Si O O O O Si O Si Si O O Si O O Si Si Si O O O Si O Si O O O Si Si Si Si O O O O O O O O O O O Si Si O O Si O O Si O O O O O O O Hf Hf O O Hf O O O Hf O O Hf O Hf O O Hf O Hf O O Hf Hf O O Hf O O Hf O O O O Hf Hf Hf O O O O O Hf O Hf O O O O O O O O Hf Hf O O O Hf Hf Hf O O O O O O Hf Hf O Sc Ga O O O O Sc Ga O O", "tags": "0001010000110101000111100111100111110110010100100001100100011101111000111121211111212121212121111122121121212222111221222221121112212212122212221111111111", "positions_angstrom": [[9.522, 5.212, 6.262], [1.116, 10.161, 7.472], [8.882, 2.516, 6.255], [0.511, 0.474, 11.824], [2.77, 6.05, 5.43], [9.294, 2.478, 11.573], [8.828, 3.955, 5.478], [6.67, 3.954, 8.828], [2.35, 8.626, 5.547], [1.227, 9.735, 5.883], [7.424, 8.648, 12.698], [0.364, 7.428, 13.021], [7.623, 1.512, 5.988], [4.241, 8.293, 9.924], [9.323, 7.994, 6.202], [3.276, 4.39, 9.047], [2.025, 3.406, 5.167], [4.542, 7.228, 8.713], [2.175, 1.933, 7.218], [1.956, 0.475, 12.599], [7.314, 8.833, 10.086], [1.804, 4.281, 9.756], [0.257, 5.165, 11.777], [5.944, 7.46, 7.894], [6.15, 8.318, 6.514], [2.789, 9.812, 11.71], [7.456, 7.76, 11.353], [0.276, 7.97, 9.104], [0.683, 1.479, 9.488], [8.635, 5.38, 7.63], [1.447, 2.0, 5.76], [8.876, 6.962, 11.369], [6.546, 2.142, 10.667], [7.338, 9.955, 13.66], [9.804, 6.282, 12.529], [0.359, 5.003, 10.182], [1.71, 0.561, 5.04], [4.251, 3.109, 9.362], [2.597, 7.091, 11.487], [3.375, 7.465, 5.998], [9.518, 6.581, 5.419], [7.665, 2.182, 11.904], [7.717, 8.217, 6.094], [4.068, 4.377, 12.167], [3.365, 7.484, 7.623], [2.111, 4.739, 6.143], [10.103, 1.297, 10.822], [8.258, 4.146, 8.605], [6.875, 0.624, 7.154], [3.033, 4.495, 7.439], [9.944, 7.774, 7.708], [2.116, 7.915, 14.838], [8.973, 5.69, 13.746], [5.924, 9.937, 6.606], [8.842, 2.826, 7.853], [8.747, 0.632, 10.277], [4.935, 7.755, 5.543], [0.576, 4.932, 6.642], [10.242, 9.147, 5.513], [0.497, 6.452, 9.502], [8.42, 9.801, 9.466], [5.828, 2.648, 9.327], [5.98, 1.523, 8.146], [9.815, 9.057, 9.754], [2.795, 8.51, 10.729], [9.429, 4.334, 9.738], [6.321, 6.68, 11.135], [1.67, 0.915, 8.37], [10.326, 1.927, 5.883], [8.086, 10.448, 7.999], [4.189, 5.75, 9.395], [1.711, 8.681, 9.513], [6.657, 10.269, 16.881], [6.16, 7.707, 15.848], [1.729, 5.409, 21.737], [1.845, 0.708, 16.073], [8.734, 6.854, 20.207], [8.936, 1.956, 18.025], [8.608, 7.075, 17.955], [10.306, 8.207, 17.672], [1.96, 4.325, 17.392], [1.74, 1.7, 17.974], [6.977, 3.018, 19.731], [10.612, 3.046, 17.534], [1.722, 2.965, 21.674], [4.99, 4.643, 14.843], [3.478, 4.261, 21.313], [3.704, 6.633, 16.201], [6.979, 4.268, 21.317], [5.005, 4.342, 17.738], [5.232, 10.659, 21.733], [3.562, 3.097, 17.675], [10.476, 8.261, 19.716], [4.322, 8.285, 15.107], [8.829, 9.607, 17.748], [1.454, 7.033, 17.973], [8.599, 0.681, 16.513], [3.514, 3.479, 13.813], [6.982, 10.988, 19.92], [8.735, 10.666, 21.731], [5.288, 0.904, 15.888], [3.482, 5.732, 19.921], [5.145, 2.224, 14.249], [7.022, 8.419, 17.643], [10.478, 10.987, 19.91], [7.306, 3.484, 12.758], [3.477, 3.011, 19.726], [1.521, 10.46, 14.082], [5.232, 1.602, 20.211], [10.482, 9.514, 21.299], [1.73, 1.599, 20.199], [10.471, 3.015, 19.72], [2.645, 1.899, 12.734], [3.067, 2.334, 15.72], [10.248, 7.184, 15.815], [8.73, 2.973, 21.683], [5.232, 6.85, 20.21], [4.873, 1.57, 17.757], [3.483, 9.513, 21.304], [6.992, 8.266, 19.725], [3.486, 8.259, 19.721], [3.484, 10.984, 19.913], [5.226, 5.411, 21.741], [0.652, 9.606, 16.454], [4.23, 7.28, 13.399], [1.731, 8.218, 21.669], [3.663, 10.09, 15.905], [1.706, 5.979, 16.284], [6.669, 3.543, 14.591], [8.742, 8.222, 21.682], [6.981, 5.738, 19.928], [8.655, 9.909, 14.675], [8.73, 1.606, 20.205], [1.731, 6.845, 20.203], [5.516, 5.787, 16.579], [5.225, 2.968, 21.687], [7.246, 1.953, 15.664], [5.237, 8.218, 21.68], [8.731, 5.416, 21.738], [10.481, 5.732, 19.917], [5.567, 7.068, 18.162], [6.987, 9.516, 21.309], [10.477, 4.262, 21.309], [1.733, 10.659, 21.724], [0.268, 8.815, 14.575], [9.04, 5.728, 15.581], [7.373, 5.036, 15.88], [10.258, 4.666, 16.408], [5.856, 9.939, 14.351], [2.159, 5.132, 14.291], [4.569, 6.174, 11.768], [2.231, 6.776, 13.366], [10.495, 1.705, 15.984], [7.512, 0.803, 12.735]]}, "run_times": ["melt and quench of 2 cells with the learned potential PET-MAD, 64 runs (154 atoms): 1,962 to 5,348 s each on 4 vCPUs (AMD EPYC, Intel Xeon).", "r²SCAN relaxation, 128 runs (154 atoms): 89 to 797 s each on 16 vCPUs (AMD EPYC, Intel Xeon).", "HSE06 single point, 4 runs (154 atoms): 390 to 873 s each on 16 vCPUs (AMD EPYC, Intel Xeon)."]}